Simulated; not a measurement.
{"formula": "CsRbSe", "space_group": "Pnma", "property": "Bader charges", "method": {"name": "r²SCAN+rVV10, with Bader's analysis of the density", "program": "our DFT code", "known_error": "In our tests on over 100 crystals, our DFT code's and VASP's mean charges of an element differed by 0.01 e in the median, and by about 0.3 e at most, in perchlorates, where our DFT code's match a calculation with all the electrons."}, "notes": ["A Bader charge is not an oxidation state: in a salt it's usually smaller, and in an alloy it also counts how the atoms share the space.", "Our own script averages the atoms' charges, and gives any maximum of the density on a bond between two like atoms of a non-metal or metalloid to those atoms.", "The remaining notes are on the crystal's structure and ground state.", "The gap in r²SCAN+rVV10 is typically 20 to 30% too narrow, by our tests."], "structure": {"cell": {"a": 8.696, "b": 5.418, "c": 10.205}, "sites": [["Cs", "4c", 0.0222, 0.25, 0.1843], ["Rb", "4c", 0.1525, 0.25, 0.5762], ["Se", "4c", 0.261, 0.25, 0.8933]], "relaxed_in": "r²SCAN+rVV10", "starting_structure": "a calculated one from the Alexandria database"}, "values": {"mean_charges_e": {"Cs": 0.74, "Rb": 0.75, "Se": -1.49}, "mean_basin_volumes_Å3": {"Cs": 41.5, "Rb": 29.3, "Se": 49.5}}, "ground_state": {"method": "r²SCAN+rVV10", "program": "our DFT code", "energy_above_hull_meV_per_atom": 0, "magnetic_order": "none"}, "run_times": {"this_property": ["Our DFT code, r²SCAN+rVV10 single point with Bader charges (12 atoms, 90 k-points): 52 s on 4 vCPUs (Intel Xeon)."]}}